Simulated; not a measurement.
{"formula": "CaAs2", "space_group": "P2_1/m", "property": "surface energy and work function", "of": {"face": "(0 0 1)", "termination": "As, with Ca at 1.03 Å beneath it as cut"}, "method": {"name": "r²SCAN on a slab", "program": "dft", "known_error": "In our r²SCAN tests, work functions were 0.2 eV too low on average and up to 0.7 (37 faces of 16 crystals), and five elements' mean surface energies within 21% of measurement; compounds' are untested."}, "notes": ["The surface stress is rough: in our test on one face of a metal, it went from 0.8 to 1.9 N/m with the mesh and the thickness.", "The cut breaks 12.0 As–As (2.53 Å) and 12.0 Ca–As (3.23 Å) bonds per nm², for the two new faces together.", "The slab is bare and stoichiometric. A learned potential (PET-OMat) chose its cut and starting positions, from which r²SCAN relaxed it. A reconstruction may have been missed, and no other thickness was tried."], "caution": "Some of these results are doubtful; see the notes after them.", "structure": {"cell": {"a": 4.428, "b": 3.755, "c": 8.433, "beta": 98.64}, "sites": [["Ca", "2e", 0.1166, 0.25, 0.2231], ["As", "2e", 0.4288, 0.25, 0.9008], ["As", "2e", 0.6765, 0.25, 0.4806]], "relaxed_in": "r²SCAN", "starting_structure": "a calculated one from the Alexandria database", "slab": {"atoms": 12, "thickness_A": 16.7, "surface_cell": {"a": 3.75, "b": 4.43, "gamma": 90.0}}}, "values": {"surface_energy_J_per_m2": 0.69, "work_function_eV": 2.77, "tensile_surface_stress_averaged_over_directions_N_per_m": -2.8, "outer_atoms_move_out_from_slab_middle_A": {"As": -0.63}}, "ground_state": {"method": "r²SCAN", "program": "dft", "energy_above_hull_meV_per_atom": 19, "magnetic_order": "none"}, "notes_on_the_results": {"notes": ["Relaxing forms new As–As bonds of 2.44 Å in place of severed ones.", "It moves As atoms by up to 1.4 Å, so the values are of a face that has rearranged, and may no longer end as it was cut.", "Another cut of this face, which the learned potential puts about as low or lower, wasn't calculated to the end or failed a check.", "The remaining notes are on the crystal's structure and ground state.", "Learned potentials relaxed some other structures of this formula and put them higher, and DFT didn't calculate them, so one may still be lower.", "The ground state's bands, in r²SCAN, touch or overlap only slightly, and that functional can close a real gap."]}, "run_times": {"this_property": ["The learned potential PET-OMat, first guess at the structure, which DFT may not use (6 atoms): 10 s on 4 vCPUs (AMD EPYC).", "The learned potential PET-OMat, screening and relaxations of candidate slabs, 3 runs (at most 128 atoms): from 32 s (1 face) to 2.5 min (14 faces) on 16 vCPUs (AMD EPYC), summing to 3.9 min.", "r²SCAN relaxation in a fixed cell, 4 runs (cell with vacuum): from 20 s (12 atoms, 90 k-points, 6 steps) to 2.7 min (24 atoms, 49 k-points, 13 steps) on 16 vCPUs (AMD EPYC), summing to 5.1 min.", "r²SCAN single point, 8 runs: from 12 s (6 atoms, 1,575 k-points) to 73 s (24 atoms, 100 k-points, cell with vacuum) on 16 vCPUs (AMD EPYC), summing to 4.0 min.", "r²SCAN single point with band energies (24 atoms, 105 k-points, bands at 26 k-points, cell with vacuum): 46 s on 16 vCPUs (AMD EPYC).", "Together these used 3.7 vCPU-hours.", "These runs were for 4 cuts of its faces together."]}}